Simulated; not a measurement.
{"material": "amorphous SiO₂/largely crystalline HfO₂ with an oxide layer of 75% Ca and 25% Ra", "family": "dipole layers between amorphous silica and largely crystalline hafnia", "design": {"dopant": "Ca", "codopant": "Ra", "share": 25}, "added_cations_1e14_per_cm2": {"Ca": 5.44, "Ra": 1.81}, "method": "Learned potentials made this structure. NEP89 quenched the two films, and PET-MAD relaxed them, and then, with every mass set to 25 u, melted the middle of the stack at 5000 K, held it at 3200 K for 4.5 ps, cooled it to 1400 K in 9 ps and then to 100 K, and relaxed it. r²SCAN at 500 eV (PAW, Γ point, dipole correction) then relaxed it for up to 12 steps, towards 0.12 eV/Å. Atoms tagged 0 stayed where the potentials put them, and those tagged 2 moved as one body. The undoped stacks' and crystalline oxides' values were calculated beforehand in the DFT code, with the same PAW files. A threshold shift is the vacuum step of a blank, which is the same stack with a layer of HfO₂, less this stack's.", "check_against_measurements": "This method missed its check: for six elements, differences between mean shifts were 0.32 V off, where 0.25 was allowed and predicting no change gives 0.44. That supports a large change's direction, and not its size. The other quantities are unchecked. No measured shift was compared for Ca. No measured shift was compared for Ra.", "limits": "There is no silicon channel, gate metal or fixed charge, and the layer was put at the interface by hand. The potentials have no explicit long-range electrostatics. PET-MAD's energies favour large dipoles more than r²SCAN's do, so it probably exaggerates differences between layers. The slab's free faces can set its gap. The melt's height is fixed by an assumed volume for each oxide, which the added thickness mostly repeats.", "note": "This is one small glass. Its step scatters from glass to glass by 0.6 to 1.2 V, depending on the layer, so only the mean of many is a prediction. A state's shares are as the DFT code divides it among the atoms, and another division would give other shares.", "zero_of_the_shifts": "The blank only adds HfO₂ to HfO₂, which should shift nothing, yet its vacuum step lies 0.26 ± 0.05 V from that of the stack with no layer, for an unknown cause. So the zero of these shifts is unsure by about that much, and those from the blank were mostly more negative than the measured ones.", "threshold_shift_of_all_cells_V": {"mean": -1.107, "standard_error": 0.083, "cells": 127, "mean_from_the_stack_with_no_layer": -0.846}, "r2SCAN": {"vacuum_step_hafnia_less_silica_eV": -0.753, "slab_gap_eV": 3.172, "highest_filled_state_shares": {"O": 0.94, "Si": 0.06, "Hf": 0.0, "Ra": 0.0, "Ca": 0.0}, "lowest_empty_state_shares": {"O": 0.64, "Si": 0.09, "Hf": 0.12, "Ra": 0.01, "Ca": 0.13}, "threshold_shift_V": 0.006, "largest_force_left_eV_per_angstrom": 0.078, "dopants": {"Ca": {"effective_coordination_number": 4.65, "oxygen_bond_angstrom": 2.332, "share_of_its_oxygens_on_Si": 0.83, "share_of_its_oxygens_on_Hf": 0.33}, "Ra": {"effective_coordination_number": 6.77, "oxygen_bond_angstrom": 2.829, "share_of_its_oxygens_on_Si": 0.43, "share_of_its_oxygens_on_Hf": 0.79}}, "Si_O_Si_bridges": 40, "oxygens_on_one_Si": 16, "O_O_bonds": 0}, "structure_from_the_learned_potentials": {"cell_angstrom": [10.5, 10.5, 29.0], "elements": "O Si Si O Si Si O O O O O O O O Si Si O Si O O Si O Si O O O O O O O O O Si Si Si Si O Si O O O O O O O O O Si Si Si O O Si O Si Si Si O O Si O Si O O O O O O O O Si O O O O Hf O Hf Hf O O Hf O O Hf O O O O O O O O O Hf O O O O Hf Hf O Hf Hf Hf O O Hf O Hf O O Hf Hf Hf O Hf O Hf Hf O Hf O O O O O O O O O O O O Hf O O Hf O O Hf Hf O O Ra O Ca O O O O Ca Ca O Ra O Ca Ca Ca O", "tags": "0011110101001001111010101000011110000011100111111000010001011110000010012121122121112112222211121212122112222122222112121111111221211112222112121111111111111111", "positions_angstrom": [[3.792, 8.636, 7.752], [7.759, 6.128, 6.019], [8.403, 1.214, 8.84], [7.338, 4.356, 11.822], [10.192, 8.94, 8.854], [1.002, 8.266, 11.533], [2.529, 9.743, 5.823], [3.93, 4.901, 9.902], [0.84, 8.974, 7.626], [9.526, 7.476, 8.876], [9.82, 1.981, 8.155], [0.315, 0.647, 6.135], [0.516, 9.093, 10.248], [5.934, 2.507, 5.729], [5.158, 8.145, 8.494], [3.961, 9.208, 11.078], [6.75, 1.944, 12.588], [3.287, 1.071, 9.091], [8.248, 5.656, 13.931], [5.305, 6.587, 8.111], [0.836, 10.485, 13.71], [7.894, 6.068, 7.63], [1.793, 2.644, 12.708], [7.062, 10.428, 5.683], [5.472, 2.978, 10.57], [6.581, 5.103, 5.571], [7.075, 1.338, 7.881], [5.059, 8.904, 5.446], [7.426, 7.683, 5.61], [4.922, 8.379, 10.057], [2.668, 8.344, 11.647], [3.314, 3.142, 12.026], [6.924, 2.793, 11.268], [0.003, 4.905, 6.158], [1.467, 10.311, 6.908], [2.9, 5.617, 5.952], [6.392, 8.9, 7.751], [5.436, 4.038, 6.036], [3.072, 1.319, 17.989], [6.513, 6.941, 12.424], [2.081, 10.036, 14.651], [0.161, 3.307, 6.005], [8.515, 2.015, 5.832], [0.717, 3.486, 11.847], [0.49, 9.031, 12.92], [8.035, 2.067, 10.212], [2.73, 2.558, 9.719], [5.847, 8.21, 13.275], [3.915, 3.377, 10.516], [7.073, 1.446, 6.263], [10.377, 5.223, 7.757], [4.625, 1.343, 8.46], [3.629, 8.592, 6.116], [9.231, 4.982, 9.916], [6.535, 8.962, 6.112], [9.963, 1.967, 6.535], [4.356, 5.309, 8.376], [9.951, 0.272, 14.485], [9.2, 5.596, 5.437], [1.37, 5.707, 16.08], [3.32, 0.019, 10.402], [6.904, 5.45, 13.007], [9.061, 10.186, 8.9], [1.372, 5.433, 5.484], [4.016, 4.548, 5.365], [2.956, 5.472, 7.578], [5.168, 4.098, 7.652], [2.117, 0.875, 7.982], [1.31, 1.057, 12.554], [3.246, 7.139, 5.545], [9.157, 5.873, 8.61], [7.03, 9.012, 14.042], [4.381, 7.514, 23.635], [0.025, 5.05, 15.44], [0.884, 10.328, 23.59], [6.359, 10.454, 19.45], [4.368, 9.53, 19.928], [0.883, 3.709, 22.1], [4.384, 8.96, 22.113], [7.854, 3.828, 20.032], [6.135, 5.124, 21.618], [2.7, 4.999, 19.429], [8.192, 6.896, 16.468], [4.338, 3.809, 19.881], [4.382, 3.708, 22.102], [1.054, 7.319, 16.267], [2.209, 2.79, 14.241], [6.135, 10.374, 21.628], [0.882, 5.074, 23.575], [7.881, 10.328, 23.589], [7.885, 5.075, 23.575], [2.633, 5.122, 21.619], [7.995, 1.096, 19.412], [7.958, 9.095, 19.994], [2.451, 0.216, 19.409], [7.88, 2.27, 23.631], [7.611, 6.282, 19.409], [7.88, 7.515, 23.633], [4.709, 7.525, 14.25], [6.132, 6.37, 23.205], [8.06, 7.817, 18.278], [4.381, 2.268, 23.633], [0.883, 8.962, 22.115], [8.554, 4.849, 16.13], [4.506, 5.684, 15.469], [2.634, 2.594, 21.818], [9.633, 7.847, 21.823], [7.883, 8.961, 22.114], [9.632, 10.374, 21.633], [6.164, 4.849, 19.46], [6.132, 7.847, 21.822], [2.632, 10.375, 21.63], [9.632, 6.369, 23.205], [9.631, 1.127, 23.214], [2.632, 6.37, 23.205], [4.426, 7.044, 16.866], [9.48, 4.966, 19.494], [0.883, 2.27, 23.63], [9.606, 0.047, 19.559], [6.132, 1.123, 23.212], [6.624, 4.567, 17.475], [0.861, 8.084, 18.206], [0.855, 9.2, 19.976], [5.74, 1.409, 15.195], [0.898, 4.196, 19.927], [4.951, 9.3, 12.384], [4.532, 3.752, 16.01], [9.632, 2.595, 21.819], [4.387, 10.326, 23.587], [5.802, 1.225, 18.013], [4.384, 5.074, 23.575], [2.319, 6.935, 19.096], [9.965, 6.793, 18.792], [0.673, 1.191, 19.211], [4.19, 7.873, 18.643], [9.633, 5.122, 21.617], [6.131, 2.595, 21.819], [7.881, 3.709, 22.1], [2.633, 7.848, 21.823], [4.675, 6.256, 19.58], [6.107, 2.683, 16.699], [2.632, 1.125, 23.213], [6.187, 8.794, 18.147], [0.883, 7.514, 23.634], [4.306, 10.103, 16.069], [1.992, 4.91, 17.375], [0.544, 3.518, 9.539], [0.588, 6.779, 11.834], [5.666, 4.91, 13.897], [9.492, 4.158, 17.704], [9.613, 9.267, 17.877], [9.752, 5.101, 12.135], [8.97, 8.042, 14.66], [2.587, 5.752, 14.942], [1.06, 2.32, 16.671], [7.868, 3.007, 15.664], [2.403, 7.854, 14.026], [4.668, 2.773, 13.817], [7.767, 0.971, 14.232], [2.597, 9.209, 17.986]]}, "structure_after_r2SCAN": {"cell_angstrom": [10.5, 10.5, 29.0], "elements": "O Si Si O Si Si O O O O O O O O Si Si O Si O O Si O Si O O O O O O O O O Si Si Si Si O Si O O O O O O O O O Si Si Si O O Si O Si Si Si O O Si O Si O O O O O O O O Si O O O O Hf O Hf Hf O O Hf O O Hf O O O O O O O O O Hf O O O O Hf Hf O Hf Hf Hf O O Hf O Hf O O Hf Hf Hf O Hf O Hf Hf O Hf O O O O O O O O O O O O Hf O O Hf O O Hf Hf O O Ra O Ca O O O O Ca Ca O Ra O Ca Ca Ca O", "tags": "0011110101001001111010101000011110000011100111111000010001011110000010012121122121112112222211121212122112222122222112121111111221211112222112121111111111111111", "positions_angstrom": [[3.792, 8.636, 7.752], [7.759, 6.128, 6.019], [8.416, 1.212, 8.829], [7.394, 4.427, 11.71], [10.197, 8.941, 8.863], [0.952, 8.434, 11.656], [2.529, 9.743, 5.823], [3.96, 4.921, 9.894], [0.84, 8.974, 7.626], [9.533, 7.478, 8.86], [9.82, 1.981, 8.155], [0.315, 0.647, 6.135], [0.482, 9.109, 10.275], [5.934, 2.507, 5.729], [5.158, 8.145, 8.494], [3.937, 9.211, 11.067], [6.827, 2.03, 12.538], [3.289, 1.069, 9.088], [8.281, 5.712, 13.82], [5.305, 6.587, 8.111], [1.047, 10.781, 13.704], [7.894, 6.068, 7.63], [1.978, 2.801, 12.645], [7.062, 10.428, 5.683], [5.581, 3.01, 10.434], [6.581, 5.103, 5.571], [7.075, 1.338, 7.881], [5.059, 8.904, 5.446], [7.426, 7.683, 5.61], [4.87, 8.344, 10.049], [2.631, 8.386, 11.683], [3.493, 3.204, 11.972], [6.992, 2.854, 11.208], [0.003, 4.905, 6.158], [1.467, 10.311, 6.908], [2.9, 5.617, 5.952], [6.392, 8.9, 7.751], [5.436, 4.038, 6.036], [3.433, 1.44, 17.958], [6.576, 7.018, 12.295], [2.266, 10.262, 14.637], [0.161, 3.307, 6.005], [8.515, 2.015, 5.832], [0.89, 3.629, 11.776], [0.537, 9.345, 12.968], [8.106, 2.086, 10.184], [2.778, 2.571, 9.708], [5.934, 8.291, 13.165], [4.017, 3.377, 10.448], [7.073, 1.446, 6.263], [10.377, 5.223, 7.757], [4.625, 1.343, 8.46], [3.629, 8.592, 6.116], [9.297, 5.008, 9.928], [6.535, 8.962, 6.112], [9.963, 1.967, 6.535], [4.356, 5.309, 8.376], [10.251, 0.852, 14.446], [9.2, 5.596, 5.437], [1.544, 5.798, 16.003], [3.288, 0.002, 10.366], [6.946, 5.518, 12.884], [9.062, 10.182, 8.882], [1.372, 5.433, 5.484], [4.016, 4.548, 5.365], [2.956, 5.472, 7.578], [5.168, 4.098, 7.652], [2.117, 0.875, 7.982], [1.584, 1.209, 12.452], [3.246, 7.139, 5.545], [9.157, 5.873, 8.61], [7.148, 9.072, 13.897], [4.709, 7.642, 23.572], [0.177, 5.178, 15.372], [1.212, 10.456, 23.527], [6.683, 10.526, 19.373], [4.697, 9.616, 19.868], [1.211, 3.836, 22.037], [4.712, 9.088, 22.05], [8.177, 3.943, 19.983], [6.463, 5.251, 21.556], [3.008, 5.097, 19.341], [8.435, 6.978, 16.379], [4.658, 3.913, 19.817], [4.71, 3.836, 22.04], [1.292, 7.422, 16.207], [2.357, 2.991, 14.175], [6.463, 10.501, 21.566], [1.21, 5.202, 23.512], [8.208, 10.456, 23.527], [8.213, 5.203, 23.512], [2.961, 5.25, 21.556], [8.317, 1.178, 19.361], [8.277, 9.178, 19.924], [2.794, 0.318, 19.316], [8.208, 2.398, 23.568], [7.938, 6.372, 19.316], [8.208, 7.643, 23.571], [4.828, 7.635, 14.18], [6.46, 6.498, 23.142], [8.386, 7.909, 18.187], [4.709, 2.396, 23.57], [1.211, 9.09, 22.053], [8.739, 4.902, 16.147], [4.622, 5.79, 15.36], [2.961, 2.721, 21.755], [9.961, 7.975, 21.761], [8.211, 9.089, 22.051], [9.959, 10.502, 21.571], [6.485, 4.948, 19.414], [6.46, 7.975, 21.76], [2.96, 10.502, 21.568], [9.96, 6.497, 23.142], [9.959, 1.254, 23.152], [2.96, 6.498, 23.142], [4.67, 7.111, 16.794], [9.804, 5.065, 19.43], [1.211, 2.398, 23.567], [9.93, 0.136, 19.493], [6.46, 1.251, 23.149], [6.926, 4.624, 17.44], [1.176, 8.183, 18.154], [1.163, 9.279, 19.922], [5.96, 1.539, 15.133], [1.222, 4.312, 19.877], [4.99, 9.368, 12.307], [4.762, 3.9, 15.975], [9.96, 2.723, 21.757], [4.715, 10.454, 23.524], [6.146, 1.248, 17.911], [4.712, 5.202, 23.513], [2.632, 7.026, 19.047], [10.28, 6.875, 18.705], [0.995, 1.253, 19.106], [4.502, 7.96, 18.574], [9.961, 5.25, 21.555], [6.459, 2.722, 21.756], [8.209, 3.837, 22.038], [2.961, 7.976, 21.76], [4.993, 6.354, 19.51], [6.31, 2.766, 16.642], [2.96, 1.253, 23.15], [6.498, 8.865, 18.073], [1.211, 7.642, 23.571], [4.664, 10.095, 15.985], [2.213, 5.035, 17.29], [0.592, 3.512, 9.532], [0.374, 7.036, 12.132], [5.691, 4.992, 13.737], [9.751, 4.222, 17.66], [9.927, 9.35, 17.821], [9.835, 5.124, 12.157], [9.036, 7.855, 14.353], [2.723, 5.864, 14.833], [1.272, 2.384, 16.584], [8.047, 3.11, 15.578], [2.47, 8.051, 14.125], [4.777, 2.846, 13.824], [7.981, 1.15, 14.184], [2.914, 9.297, 17.907]]}, "run_times": ["melt and quench of 2 cells with the learned potential PET-MAD, 64 runs (160 atoms): 3,443 to 6,582 s each on 4 vCPUs (AMD EPYC, Intel Xeon).", "r²SCAN relaxation, 127 runs (160 atoms): 231 to 2,718 s each on 16 vCPUs (AMD EPYC, Intel Xeon).", "HSE06 single point, 4 runs (160 atoms): 812 to 946 s each on 16 vCPUs (Intel Xeon)."]}